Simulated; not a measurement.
{"formula": "Cd2Mn3O8", "space_group": "C2/m", "property": "Bader charges", "method": {"name": "r²SCAN+U (U = 1.7 eV on Mn), with Bader's analysis of the density", "program": "our DFT code", "known_error": "In our tests on over 100 crystals, our DFT code's and VASP's mean charges of an element differed by 0.01 e in the median, and by about 0.3 e at most, in perchlorates, where our DFT code's match a calculation with all the electrons."}, "notes": ["Sites are numbered by element in the order of the structure's list, and are given only where an element's atoms differ by 0.05 e or more.", "A Bader charge is not an oxidation state: in a salt it's usually smaller, and in an alloy it also counts how the atoms share the space.", "Our own script averages the atoms' charges, and gives any maximum of the density on a bond between two like atoms of a non-metal or metalloid to those atoms.", "The remaining notes are on the crystal's structure and ground state.", "In our tests on oxides, the gap in r²SCAN with a U missed measured ones by 0.5 eV on average, and was about as often too wide as too narrow.", "r²SCAN+U can choose the wrong magnetic order, or give one to a crystal that really has none."], "caution": "The crystal's structure or ground state is in some doubt; see the notes after the results.", "values": {"mean_charges_e": {"Cd": 1.4, "Mn": 2.0, "O": -1.1}, "charges_of_unlike_sites_e": {"O1": -1.11, "O2": -1.06, "O3": -1.11}, "mean_basin_volumes_Å3": {"Cd": 14.9, "Mn": 6.7, "O": 12.1}}, "structure": {"cell": {"a": 10.789, "b": 5.817, "c": 4.944, "beta": 109.08}, "sites": [["Cd", "4i", 0.2789, 0, 0.8394], ["Mn", "2a", 0, 0, 0], ["Mn", "4h", 0, 0.2585, 0.5], ["O", "4i", 0.0973, 0, 0.4013], ["O", "4i", 0.3966, 0, 0.5483], ["O", "8j", 0.1027, 0.2225, 0.8891]], "relaxed_in": "r²SCAN+U (U = 1.7 eV on Mn)", "starting_structure": "a measured one from the Crystallography Open Database"}, "ground_state": {"method": "r²SCAN+U", "program": "our DFT code", "energy_above_hull_meV_per_atom": 0, "magnetic_order": "ferromagnetic", "kind_of_order_is_decided_in_this_method": false}, "notes_on_the_results": {"notes": ["The remaining notes are on the crystal's structure and ground state.", "The magnetic order is undecided, since the lowest states are too close to rank with confidence.", "The gap depends on the order: in r²SCAN+U and on the same k-points, another state, with opposed spins and no net moment, has a gap that is 0.27 eV wider."]}, "run_times": {"this_property": ["Our DFT code, r²SCAN+U single point with Bader charges (13 atoms, 288 k-points, spin-polarised): 17 s on 16 vCPUs (AMD EPYC)."]}}